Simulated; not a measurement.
{"formula": "SrCu3Sn2", "space_group": "C2/m", "property": "electric field gradients and quadrupole couplings", "method": {"name": "r²SCAN", "program": "dft", "known_error": "In our tests on 74 crystals, 83 quadrupole couplings of various elements lay typically 10% from the measured ones, and within 25% four times in five, though small ones can be far off."}, "notes": ["The gradients are for atoms at rest. Vzz is the tensor's principal value of largest size. A coupling is the size of eQVzz/h, for the isotope's tabulated quadrupole moment Q (Stone, IAEA, INDC(NDS)-0833, 2021). A site's number counts its element's sites in the structure's order.", "Spin–orbit coupling is left out, which can move the gradients at and beside Sn. In our tests it moved some heavy elements' by next to nothing, and Bi's in Bi₂Se₃ by over half."], "caution": "Some of these results are doubtful; see the notes after them.", "structure": {"cell": {"a": 16.619, "b": 4.361, "c": 7.66, "beta": 114.78}, "sites": [["Sr", "4i", 0.1537, 0, 0.0902], ["Cu", "4i", 0.0057, 0, 0.6596], ["Cu", "4i", 0.3018, 0, 0.5323], ["Cu", "4i", 0.4177, 0, 0.3827], ["Sn", "4i", 0.1749, 0, 0.6482], ["Sn", "4i", 0.4704, 0, 0.7861]], "relaxed_in": "r²SCAN", "starting_structure": "a calculated one from the Alexandria database"}, "values": {"sites": {"Sr": {"Vzz_1e21_V_per_m2": -2.75, "asymmetry": 0.13, "isotope": "87Sr", "quadrupole_coupling_size_MHz": 20.3, "highest_NQR_line_MHz": 3.38}, "Cu1": {"Vzz_1e21_V_per_m2": 1.96, "asymmetry": 0.42, "Vzz_axis": "at 74° to its shortest bond (to Cu)", "isotope": "63Cu", "quadrupole_coupling_size_MHz": 10.5, "highest_NQR_line_MHz": 5.38}, "Cu2": {"Vzz_1e21_V_per_m2": 1.84, "asymmetry": 0.33, "Vzz_axis": "at 72° to its shortest bond (to Sn)", "isotope": "63Cu", "quadrupole_coupling_size_MHz": 9.79, "highest_NQR_line_MHz": 4.98}, "Cu3": {"Vzz_1e21_V_per_m2": 2.03, "asymmetry": 0.91, "Vzz_axis": "at 45° to its shortest bond (to Cu)", "isotope": "63Cu", "quadrupole_coupling_size_MHz": 10.8, "highest_NQR_line_MHz": 6.11}, "Sn1": {"Vzz_1e21_V_per_m2": 7.29, "asymmetry": 0.01}, "Sn2": {"Vzz_1e21_V_per_m2": 18.9, "asymmetry": 0.3}}}, "ground_state": {"method": "r²SCAN", "program": "dft", "energy_above_hull_meV_per_atom": 69, "magnetic_order": "none"}, "notes_on_the_results": {"notes": ["At Cu1, a coarser mesh of k-points changes the gradient by 6%.", "By Löwdin's projections, Cu1's d orbitals hold 9.76 electrons, and dxy + dx²−y² − (dxz + dyz)/2 − dz² is −0.04, with z along the axis of Vzz; Cu2's d orbitals hold 9.76 electrons, and dxy + dx²−y² − (dxz + dyz)/2 − dz² is −0.02, with z along the axis of Vzz; Cu3's d orbitals hold 9.76 electrons, and dxy + dx²−y² − (dxz + dyz)/2 − dz² is −0.04, with z along the axis of Vzz. These counts move charge from anions to cations, so they compare only between sites with like neighbours, and to about 0.03 electron. A positive imbalance makes Vzz more positive, but uneven p orbitals, which aren't counted, often outweigh it.", "At Sr, Sn1 and Sn2, a coarser mesh of k-points may change the gradient by up to a quarter, or by 0.04 × 10²¹ V/m² where it is small.", "Where the asymmetry is near 1, Vzz's sign and axis say little."]}, "run_times": {"this_property": ["r²SCAN single point with electric field gradients, 2 runs (12 atoms): 34 s (972 k-points) and 35 s (384 k-points) on 16 vCPUs (Intel Xeon).", "r²SCAN single point (12 atoms, 384 k-points): 38 s on 16 vCPUs (Intel Xeon).", "Together these used 29 vCPU-minutes."]}}